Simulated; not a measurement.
{"formula": "RbTiSbO4", "space_group": "P2_1/m", "property": "orbital make-up of the electronic states", "method": {"name": "r²SCAN, with Löwdin's projections of the states", "program": "our DFT code", "known_error": "In our tests on 61 crystals, our DFT code and VASP agreed within 0.05 eV on a centre and 1 point on a share nine times in ten, but another choice of orbitals often changes a share by 10 to 60% of itself, and typically moves a centre by 0.1 eV, or by 0.3 for an early metal's d and 0.7 for a metal's p."}, "notes": ["Our DFT code projects the states on free atoms' orbitals, made orthogonal by Löwdin's method, and our own script averages over energy, so counts and shares are approximate.", "A shell's centre is the mean energy of the middle 80% of its filled states, over all its element's atoms, and its marks are the means around their 10% and 90% points. Its count includes its share of the bonds, so a formally empty shell has one too.", "What a shell has below the lowest energy that is counted, as in the 2s bands of N, O and F, is left out, so its count can be short.", "Energies are from the valence-band top, and states are counted down to −12 eV, or −17 for Rb 4p and Sb 5s. A shell may have gaps between its marks, so its centre is a mean and needn't be a level. Weight in a distant band can pull a mark far out, and the centre too.", "The shares of the highest filled and the lowest empty state are means over any states that are degenerate with them. Those within 0.3 eV can differ, since a flatter band nearby can outweigh that state.", "The rest of the states lies in shells that aren't named, such as most elements' outer s, or in no orbital, as between the atoms. Most metals' empty p shells aren't projected on, so their neighbours' counts and shares take in part of that weight.", "These states are calculated without spin–orbit coupling, which would split Rb 4p and Sb 5p.", "The remaining notes are on the crystal's structure and ground state.", "In a wide-gap oxide of Ti, V, Nb, Ta, Mo or W, the gap in r²SCAN is typically 0 to 15% below the measured edge of absorption, by our tests."], "values": {"filled_shells": {"Rb 4p": {"electrons_per_atom": 6.0, "centre_eV": -9.51, "lower_mark_eV": -9.6, "upper_mark_eV": -9.4}, "Ti 3d": {"electrons_per_atom": 2.1, "centre_eV": -2.98, "lower_mark_eV": -5.0, "upper_mark_eV": -1.3}, "Sb 5s": {"electrons_per_atom": 1.4, "centre_eV": -5.77, "lower_mark_eV": -8.1, "upper_mark_eV": -0.3}, "Sb 5p": {"electrons_per_atom": 1.5, "centre_eV": -3.41, "lower_mark_eV": -4.6, "upper_mark_eV": -0.4}, "O 2p": {"electrons_per_atom": 5.0, "centre_eV": -2.47, "lower_mark_eV": -5.0, "upper_mark_eV": -0.9}}, "shares_within_0.3_eV_of_the_valence_band_top_percent": {"O 2p": 47, "Sb 5s": 23, "Sb 5p": 17, "Ti 3d": 6, "the rest": 7}, "shares_within_0.3_eV_of_the_conduction_band_bottom_percent": {"Sb 5p": 43, "Ti 3d": 31, "O 2p": 9, "Sb 5s": 1, "the rest": 17}, "shares_of_the_highest_filled_state_percent": {"O 2p": 47, "Sb 5s": 26, "Sb 5p": 18, "the rest": 9}, "shares_of_the_lowest_empty_state_percent": {"Sb 5p": 45, "Ti 3d": 30, "O 2p": 9, "the rest": 16}}, "structure": {"cell": {"a": 6.728, "b": 5.995, "c": 7.174, "beta": 113.2}, "sites": [["Rb", "2e", 0.18, 0.25, 0.4716], ["Ti", "2e", 0.5849, 0.25, 0.2733], ["Sb", "2e", 0.7862, 0.25, 0.857], ["O", "2e", 0.7527, 0.25, 0.1299], ["O", "2e", 0.774, 0.25, 0.5287], ["O", "4f", 0.4215, 0.5046, 0.2397]], "relaxed_in": "r²SCAN", "starting_structure": "a calculated one from the Alexandria database"}, "ground_state": {"method": "r²SCAN", "program": "our DFT code", "energy_above_hull_meV_per_atom": 50, "magnetic_order": "none"}, "notes_on_the_results": {"notes": ["The highest energy at which Rb 4p holds most of the states is −9.32 eV, and the next band begins 1.10 eV above that."]}, "run_times": {"this_property": ["Our DFT code, r²SCAN single point with density of states (14 atoms, 80 k-points, 810-point k-mesh for the density of states): 50 s on 16 vCPUs (Intel Xeon)."]}}